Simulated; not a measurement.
{"formula": "Rb2KMg2H7", "space_group": "I4/mmm", "property": "band gap", "method": {"name": "HSE06, without phonons or spin–orbit coupling, but for the values that name the coupling", "program": "dft", "known_error": "In our tests on crystals other than halides to which it gave 4 to 6 eV, HSE06 missed 14 measured band gaps by 0.4 eV on average, nearly always too narrow, and 28 edges of absorption by as much, either way."}, "notes": ["Coordinates of k are in the reciprocal axes of the conventional cell."], "structure": {"cell": {"a": 4.082, "c": 22.132}, "sites": [["Rb", "4e", 0, 0, 0.1823], ["K", "2a", 0, 0, 0], ["Mg", "4e", 0, 0, 0.4105], ["H", "2b", 0, 0, 0.5], ["H", "4e", 0, 0, 0.3207], ["H", "8g", 0, 0.5, 0.089]], "relaxed_in": "r²SCAN", "starting_structure": "a calculated one from the Alexandria database"}, "values": {"band_gap_eV": 4.41, "gap_type": "indirect", "valence_top_at": "zone-boundary point k = (0, 0, 1)", "conduction_bottom_at": "zone-boundary point k = (0.5, 0.5, 0.5)", "least_direct_gap_eV": 4.63, "least_direct_gap_at": "zone-boundary point k = (0.5, 0, 0.5)", "band_gap_with_spin_orbit_eV": 4.41}, "ground_state": {"method": "r²SCAN", "program": "dft", "energy_above_hull_meV_per_atom": 2, "band_gap_eV": 3.94, "magnetic_order": "none"}, "notes_on_the_results": {"notes": ["Spin–orbit coupling doesn't change the gap in r²SCAN on this structure, and so is taken not to change HSE06's."]}, "run_times": {"this_property": ["HSE06 single point with band energies (12 atoms, 25 k-points, bands at 7 k-points): 5 s on 16 vCPUs (AMD EPYC).", "r²SCAN+SOC single point with band energies (12 atoms, 49 k-points, with a search for the band edges over many further k-points): 9 s on 16 vCPUs (Intel Xeon).", "Together these used 3.7 vCPU-minutes.", "Of these, the runs added for a study of the band edges with spin–orbit coupling (methods run: r²SCAN+SOC) used 2.4 vCPU-minutes.", "A calculation may also rest on runs that weren't added for it."]}}